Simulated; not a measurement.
{"formula": "BaHCl", "space_group": "P4/nmm", "property": "Bader charges", "method": {"name": "r²SCAN, with Bader's analysis of the density", "program": "our DFT code", "known_error": "In our tests on over 100 crystals, our DFT code's and VASP's mean charges of an element differed by 0.01 e in the median, and by about 0.3 e at most, in perchlorates, where our DFT code's match a calculation with all the electrons."}, "notes": ["A Bader charge is not an oxidation state: in a salt it's usually smaller, and in an alloy it also counts how the atoms share the space.", "Our own script averages the atoms' charges, and gives any maximum of the density on a bond between two like atoms of a non-metal or metalloid to those atoms.", "The remaining notes are on the crystal's structure and ground state.", "The gap in r²SCAN is typically 20 to 30% too narrow, by our tests."], "values": {"mean_charges_e": {"Ba": 1.53, "H": -0.7, "Cl": -0.83}, "mean_basin_volumes_Å3": {"Ba": 26.2, "H": 12.1, "Cl": 31.7}}, "structure": {"origin_choice": 2, "cell": {"a": 4.401, "c": 7.233}, "sites": [["Ba", "2c", 0.25, 0.25, 0.2075], ["H", "2a", 0.75, 0.25, 0], ["Cl", "2c", 0.25, 0.25, 0.654]], "relaxed_in": "r²SCAN", "starting_structure": "a measured one from the Crystallography Open Database"}, "ground_state": {"method": "r²SCAN", "program": "our DFT code", "energy_above_hull_meV_per_atom": 0, "magnetic_order": "none"}, "run_times": {"this_property": ["Our DFT code, r²SCAN single point with Bader charges (6 atoms, 294 k-points): 6 s on 4 vCPUs (AMD EPYC)."]}}